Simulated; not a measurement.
{"formula": "CdBe4Te5", "space_group": "I-4m2", "property": "electric field gradients and quadrupole couplings", "method": {"name": "r²SCAN+rVV10", "program": "dft", "known_error": "In our tests on 74 crystals, 83 quadrupole couplings of various elements lay typically 10% from the measured ones, and within 25% four times in five, though small ones can be far off."}, "notes": ["The gradients are for atoms at rest. Vzz is the tensor's principal value of largest size. A coupling is the size of eQVzz/h, for the isotope's tabulated quadrupole moment Q (Stone, IAEA, INDC(NDS)-0833, 2021). A site's number counts its element's sites in the structure's order.", "Spin–orbit coupling is left out, which can move the gradients at and beside Te. In our tests it moved some heavy elements' by next to nothing, and Bi's in Bi₂Se₃ by over half.", "The remaining notes are on the crystal's structure and ground state.", "The gap in r²SCAN+rVV10 is typically 20 to 30% too narrow, by our tests.", "With spin–orbit coupling a gap in r²SCAN+rVV10 is usually too narrow, so it needn't be nearer the real one than the gap without."], "structure": {"cell": {"a": 4.074, "c": 29.612}, "sites": [["Cd", "2a", 0, 0, 0], ["Be", "4e", 0, 0, 0.2033], ["Be", "4e", 0, 0, 0.3905], ["Te", "2c", 0, 0.5, 0.25], ["Te", "4f", 0, 0.5, 0.0637], ["Te", "4f", 0, 0.5, 0.6565]], "relaxed_in": "r²SCAN+rVV10", "starting_structure": "a calculated one, made by putting other elements into a structure from the Materials Project or the Crystallography Open Database and relaxing it with the learned potential PET-OMat"}, "values": {"sites": {"Cd": {"Vzz_1e21_V_per_m2": -7.13, "asymmetry": 0.0}, "Be1": {"Vzz_1e21_V_per_m2": 0.035, "asymmetry": 0.01, "Vzz_axis": "along c", "isotope": "9Be", "quadrupole_coupling_size_MHz": 0.045, "highest_NQR_line_MHz": 0.022}, "Be2": {"Vzz_1e21_V_per_m2": -0.04, "asymmetry": 0.78, "Vzz_axis": "at right angles to c", "isotope": "9Be", "quadrupole_coupling_size_MHz": 0.052, "highest_NQR_line_MHz": 0.028}, "Te1": {"Vzz_1e21_V_per_m2": -2.1, "asymmetry": 0.0}, "Te2": {"Vzz_1e21_V_per_m2": -11.5, "asymmetry": 0.74}, "Te3": {"Vzz_1e21_V_per_m2": -2.22, "asymmetry": 0.08}}}, "ground_state": {"method": "r²SCAN+rVV10", "program": "dft", "energy_above_hull_meV_per_atom": 34, "magnetic_order": "none"}, "run_times": {"this_property": ["r²SCAN+rVV10 single point with electric field gradients (10 atoms, 243 k-points): 20 s on 4 vCPUs (AMD EPYC)."]}}